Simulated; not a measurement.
{"formula": "TlHgSbS3", "space_group": "P2_1/m", "property": "band gap", "method": {"name": "HSE06, without phonons or spin–orbit coupling, but for the values that name the coupling", "program": "dft", "known_error": "In our tests on 150 semiconductors to which it gave 1 to 4 eV, HSE06 missed the measured gap by 0.3 eV on average, and was up to about 1 eV too narrow in ionic ones."}, "notes": ["The change that spin–orbit coupling makes to the gap is from HSE06 made self-consistent with it.", "In our tests on 16 gaps under 4 eV, HSE06 with the coupling was 0.2 eV narrower than measured on average, and it can be 1 eV narrower in an ionic crystal."], "caution": "The crystal's structure or ground state is in some doubt; see the notes after the results.", "structure": {"cell": {"a": 7.852, "b": 3.972, "c": 10.009, "beta": 88.87}, "sites": [["Tl", "2e", 0.0306, 0.25, 0.1715], ["Hg", "2e", 0.2118, 0.25, 0.5241], ["Sb", "2e", 0.5102, 0.25, 0.172], ["S", "2e", 0.2708, 0.25, 0.7644], ["S", "2e", 0.6732, 0.25, 0.9583], ["S", "2e", 0.8066, 0.25, 0.6251]], "relaxed_in": "r²SCAN+rVV10", "starting_structure": "a calculated one from the Alexandria database"}, "values": {"band_gap_eV": 1.5, "gap_type": "direct", "valence_top_at": "Γ", "conduction_bottom_at": "Γ", "least_direct_gap_eV": 1.5, "band_gap_with_spin_orbit_eV": 1.43, "least_direct_gap_with_spin_orbit_eV": 1.43}, "ground_state": {"method": "r²SCAN+rVV10", "program": "dft", "energy_above_hull_meV_per_atom": 66, "band_gap_eV": 1.14, "band_gap_with_spin_orbit_eV": 1.08, "magnetic_order": "none"}, "notes_on_the_results": {"notes": ["The remaining notes are on the crystal's structure and ground state.", "The crystal's relaxation moved far from the starting structure."]}, "run_times": {"this_property": ["HSE06 single point with band energies (12 atoms, 72 k-points, bands at 6 k-points): 49 s on 16 vCPUs (Intel Xeon).", "HSE06 single point (12 atoms, 18 k-points): 15 s on 16 vCPUs (Intel Xeon).", "HSE06+SOC single point (12 atoms, 18 k-points): 52 s on 16 vCPUs (AMD EPYC).", "Together these used 31 vCPU-minutes."]}}